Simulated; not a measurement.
{"formula": "La3TiSb5", "space_group": "P6_3/mcm", "property": "electric field gradients and quadrupole couplings", "method": {"name": "r²SCAN+rVV10", "program": "dft", "known_error": "In our tests on 74 crystals, 83 quadrupole couplings of various elements lay typically 10% from the measured ones, and within 25% four times in five, though small ones can be far off."}, "notes": ["The gradients are for atoms at rest. Vzz is the tensor's principal value of largest size. A coupling is the size of eQVzz/h, for the isotope's tabulated quadrupole moment Q (Stone, IAEA, INDC(NDS)-0833, 2021). A site's number counts its element's sites in the structure's order.", "Spin–orbit coupling is left out, which can move the gradients at and beside Sb. In our tests it moved some heavy elements' by next to nothing, and Bi's in Bi₂Se₃ by over half."], "caution": "Some of these results are doubtful; see the notes after them.", "structure": {"cell": {"a": 9.566, "c": 6.278}, "sites": [["La", "6g", 0.3819, 0, 0.25], ["Ti", "2b", 0, 0, 0], ["Sb", "4d", "1/3", "2/3", 0], ["Sb", "6g", 0.7518, 0, 0.25]], "relaxed_in": "r²SCAN+rVV10", "starting_structure": "a calculated one from the Materials Project"}, "values": {"sites": {"La": {"Vzz_1e21_V_per_m2": -2.76, "asymmetry": 0.75, "isotope": "139La", "quadrupole_coupling_size_MHz": 13.7, "highest_NQR_line_MHz": 2.77}, "Ti": {"Vzz_1e21_V_per_m2": -3.65, "asymmetry": 0.0, "isotope": "49Ti", "quadrupole_coupling_size_MHz": 21.8, "highest_NQR_line_MHz": 4.68}, "Sb1": {"Vzz_1e21_V_per_m2": 33.8, "asymmetry": 0.0, "Vzz_axis": "along c (towards a neighbouring Sb)", "isotope": "121Sb", "quadrupole_coupling_size_MHz": 444, "highest_NQR_line_MHz": 133}, "Sb2": {"Vzz_1e21_V_per_m2": 7.94, "asymmetry": 0.52, "Vzz_axis": "along c", "isotope": "121Sb", "quadrupole_coupling_size_MHz": 104, "highest_NQR_line_MHz": 29.8}}}, "ground_state": {"method": "r²SCAN+rVV10", "program": "dft", "energy_above_hull_meV_per_atom": 0, "magnetic_order": "none"}, "notes_on_the_results": {"notes": ["By Löwdin's projections, Sb1's p orbital along the axis of Vzz holds 0.97 electrons, and the two across it 1.30 each on average; Sb2's p orbital along the axis of Vzz holds 1.19 electrons, and the two across it 1.25 each on average. These counts move charge from anions to cations, so they compare only between sites with like neighbours, and to about 0.03 electron. In our tests such counts followed large changes of a gradient, but not always those of about 10%.", "At La and Ti, a coarser mesh of k-points may change the gradient by up to a quarter, or by 0.04 × 10²¹ V/m² where it is small."]}, "run_times": {"this_property": ["r²SCAN+rVV10 single point with electric field gradients, 2 runs (18 atoms): 15 s (216 k-points) and 24 s (490 k-points) on 16 vCPUs (AMD EPYC).", "r²SCAN+rVV10 single point (18 atoms, 216 k-points): 24 s on 16 vCPUs (AMD EPYC).", "Together these used 17 vCPU-minutes."]}}